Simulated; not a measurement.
{"formula": "Zr5Si2Sb", "space_group": "I4/mcm", "property": "plasma frequency and Fermi velocity", "method": {"name": "r²SCAN", "program": "The DFT code and BoltzTraP2 26.3.1", "known_error": "In our tests on 28 metals, its plasma frequencies missed the measured ones by 13% in the median and were mostly too high, most of all in the magnets Fe and FeSn, at 1.7 and 2.6 times the measured."}, "notes": ["BoltzTraP2 interpolated the bands from 452 irreducible k-points. The sums over the Fermi surface are at 300 K, without spin–orbit coupling. The plasma frequency is Drude's, unscreened. All electrons are taken to have one mean free path λ, which isn't calculated. Correlations that make electrons heavier are left out."], "values": {"plasma_frequency_eV": 2.45, "rms_fermi_velocity_1e5_m_per_s": 2.33, "resistivity_times_mean_free_path_1e-16_ohm_m2": 21.1, "lowest_plasma_frequency_eV": 2.3, "highest_plasma_frequency_eV": 2.71, "resistivity_times_mean_free_path_along_best_axis_1e-16_ohm_m2": 16.2, "resistivity_times_mean_free_path_along_worst_axis_1e-16_ohm_m2": 24.7}, "structure": {"cell": {"a": 7.069, "c": 12.949}, "sites": [["Zr", "4c", 0, 0, 0], ["Zr", "16l", 0.166, 0.666, 0.1403], ["Si", "8h", 0.3718, 0.8718, 0], ["Sb", "4a", 0, 0, 0.25]], "relaxed_in": "r²SCAN", "starting_structure": "a calculated one from the Alexandria database"}, "ground_state": {"method": "r²SCAN", "program": "dft", "energy_above_hull_meV_per_atom": 0, "magnetic_order": "none"}, "notes_on_the_results": {"notes": ["The plasma frequency is 2.30 eV in the ab plane and 2.71 along c, with a root mean square of 2.45. On their own k-mesh, these sums have 0.85 states per eV and atom at the Fermi level.", "The resistivity times λ is 24.7 × 10⁻¹⁶ Ω m² in the ab plane and 16.2 along c, with a harmonic mean of 21.1."]}, "run_times": {"this_property": ["r²SCAN single point with band energies, 7 runs (16 atoms, 147 k-points): from 9 s (bands at 30 k-points) to 48 s (bands at 320 k-points) on 16 vCPUs (AMD EPYC), summing to 3.6 min.", "BoltzTraP2, band interpolation and Boltzmann transport, 4 runs (16 atoms, 10 bands): from 3 s (30 irreducible k-points) to 7 s (452 irreducible k-points) on 4 vCPUs, summing to 19 s.", "Together these used 59 vCPU-minutes."]}}